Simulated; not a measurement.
{"formula": "Sr2Ca6IrPt", "space_group": "Fm-3m", "property": "Mössbauer parameters", "of": {"nucleus": "193Ir"}, "method": {"name": "r²SCAN", "program": "dft", "known_error": "In our tests its isomer shifts missed 7 measured ones by 0.12 mm/s on average, of a range of 2.5, but none was in an alloy."}, "notes": ["The parameters are for atoms at rest. They are calculated with harder PAW data than usual. Velocities are for the γ ray of 73 keV.", "The isomer shift is against Ir metal, from the density at the nucleus by a straight line that is fitted to the measured shifts of 7 sites. So few sites make the known error itself unsure, and five of them are complex ions, which we calculated in salts of our own choice.", "The values leave out spin–orbit coupling."], "caution": "The crystal's structure or ground state is in some doubt; see the notes after the results.", "values": {"sites": {"Ir": {"isomer_shift_mm_per_s": 2.57, "quadrupole_splitting_mm_per_s": 0}}}, "structure": {"cell": {"a": 11.366}, "sites": [["Sr", "8c", 0.25, 0.25, 0.25], ["Ca", "24e", 0.247, 0, 0], ["Ir", "4a", 0, 0, 0], ["Pt", "4b", 0.5, 0.5, 0.5]], "relaxed_in": "r²SCAN", "starting_structure": "a calculated one from the Alexandria database"}, "ground_state": {"method": "r²SCAN", "program": "dft", "energy_above_hull_meV_per_atom": 52, "magnetic_order": "none", "kind_of_order_is_decided_in_this_method": false}, "notes_on_the_results": {"notes": ["By Löwdin's projections, Ir's d orbitals hold 8.41 electrons. These counts move charge from anions to cations, so they compare only between sites with like neighbours, and to about 0.03 electron.", "The remaining notes are on the crystal's structure and ground state.", "The magnetic order is undecided, since the runs disagree on how the lowest states rank.", "One run lost its moments, probably by going astray, so a state with moments probably lies lower."]}, "run_times": {"this_property": ["r²SCAN single point with electric field gradients (10 atoms, 10×10×10 k-mesh, 800 eV cutoff): 26 s on 16 vCPUs (AMD EPYC).", "r²SCAN single point with electric field gradients (10 atoms, 8×8×8 k-mesh, 800 eV cutoff): 69 s on 4 vCPUs (AMD EPYC).", "r²SCAN single point (10 atoms, 6×6×6 k-mesh): 17 s on 4 vCPUs (AMD EPYC).", "Together these used 13 vCPU-minutes."]}}